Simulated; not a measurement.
{"formula": "Rh5GaAl4", "space_group": "P4/mmm", "property": "electric field gradients and quadrupole couplings", "method": {"name": "r²SCAN", "program": "dft", "known_error": "In our tests on 74 crystals, 83 quadrupole couplings of various elements lay typically 10% from the measured ones, and within 25% four times in five, though small ones can be far off."}, "notes": ["The gradients are for atoms at rest. Vzz is the tensor's principal value of largest size. A coupling is the size of eQVzz/h, for the isotope's tabulated quadrupole moment Q (Stone, IAEA, INDC(NDS)-0833, 2021). A site's number counts its element's sites in the structure's order."], "caution": "Some of these results are doubtful; see the notes after them.", "structure": {"cell": {"a": 2.982, "c": 14.911}, "sites": [["Rh", "1a", 0, 0, 0], ["Rh", "2g", 0, 0, 0.1995], ["Rh", "2g", 0, 0, 0.3991], ["Ga", "1d", 0.5, 0.5, 0.5], ["Al", "2h", 0.5, 0.5, 0.0998], ["Al", "2h", 0.5, 0.5, 0.2991]], "relaxed_in": "r²SCAN", "starting_structure": "a calculated one from the Alexandria database"}, "values": {"sites": {"Rh1": {"Vzz_1e21_V_per_m2": -0.33, "asymmetry": 0.0}, "Rh2": {"Vzz_1e21_V_per_m2": null}, "Rh3": {"Vzz_1e21_V_per_m2": -0.1, "asymmetry": 0.0}, "Ga": {"Vzz_1e21_V_per_m2": -0.85, "asymmetry": 0.0, "isotope": "69Ga", "quadrupole_coupling_size_MHz": 3.51, "highest_NQR_line_MHz": 1.76}, "Al1": {"Vzz_1e21_V_per_m2": 0.0}, "Al2": {"Vzz_1e21_V_per_m2": 0.15, "asymmetry": 0.0, "Vzz_axis": "along c", "isotope": "27Al", "quadrupole_coupling_size_MHz": 0.549, "highest_NQR_line_MHz": 0.165}}}, "ground_state": {"method": "r²SCAN", "program": "dft", "energy_above_hull_meV_per_atom": 0, "magnetic_order": "none"}, "notes_on_the_results": {"notes": ["In 10²¹ V/m², Vzz comes out as −0.06 (asymmetry 0.00) at Rh2. That isn't given as a value, since it changes much with the k-points.", "By Löwdin's projections, Al2's p orbital along the axis of Vzz holds 0.71 electrons, and the two across it 0.72 each on average. These counts move charge from anions to cations, so they compare only between sites with like neighbours, and to about 0.03 electron. In our tests an imbalance of under 0.2 electron followed the gradient poorly.", "At Al1, Vzz is under 0.005 in size, and is counted as zero.", "At Rh1, Rh3 and Ga, a coarser mesh of k-points may change the gradient by up to a quarter, or by 0.04 × 10²¹ V/m² where it is small."]}, "run_times": {"this_property": ["r²SCAN single point with electric field gradients (10 atoms, 2,888 k-points): 13 s on 16 vCPUs (AMD EPYC).", "r²SCAN single point with electric field gradients (10 atoms, 1,350 k-points): 25 s on 4 vCPUs (AMD EPYC).", "r²SCAN single point (10 atoms, 676 k-points): 18 s on 4 vCPUs (AMD EPYC).", "Together these used 6.3 vCPU-minutes."]}}